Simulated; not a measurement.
{"formula": "Ni4RuPt3", "space_group": "C2/m", "property": "Mössbauer parameters", "of": {"nucleus": "99Ru"}, "method": {"name": "r²SCAN", "program": "dft", "known_error": "In our tests its isomer shifts missed 11 measured ones by 0.06 mm/s on average, of a range of 1.9."}, "notes": ["The parameters are for atoms at rest. Velocities are for the γ ray of 89.4 keV. The coupling is eQVzz, for the excited level's tabulated quadrupole moment Q of +231 mb (Stone, IAEA, INDC(NDS)-0833, 2021).", "The hyperfine field rests on the calculated magnetic order, leaves out its orbital and dipolar parts, which can be as large, and isn't given as a value. In our tests on two oxides, with parallel spins, it was 0.9 and 2.9 times the measured one.", "The isomer shift is against Ru metal, from the density at the nucleus by a straight line that is fitted to the measured shifts of 11 sites. Four of those are complex ions, which we calculated in salts of our own choice. We haven't compared this nucleus's calculated couplings with measured ones.", "Spin–orbit coupling is left out, which can move the gradients at and beside Pt. In our tests it moved some heavy elements' by next to nothing, and Bi's in Bi₂Se₃ by over half.", "The gradients are those of the magnetic state, whose order, uneven filling of the orbitals or slight distortion can give a site a gradient or an asymmetry that the structure's symmetry forbids.", "The remaining notes are on the crystal's structure and ground state.", "The magnetic orders were compared without spin–orbit coupling, which is strong on Ru, and can change which is lowest.", "r²SCAN can give a metal moments that are too large, or that the real one lacks, and can choose the wrong order."], "structure": {"cell": {"a": 8.132, "b": 3.798, "c": 7.599, "beta": 117.77}, "sites": [["Ni", "4i", 0.2503, 0, 0.8781], ["Ni", "4i", 0.2495, 0, 0.3713], ["Ru", "2a", 0, 0, 0], ["Pt", "2c", 0, 0, 0.5], ["Pt", "4i", 0.4984, 0, 0.754]], "relaxed_in": "r²SCAN", "starting_structure": "a calculated one from the Alexandria database"}, "values": {"sites": {"Ru": {"isomer_shift_mm_per_s": -0.22, "quadrupole_coupling_mm_per_s": 0.14, "Vzz_1e21_V_per_m2": 1.85, "asymmetry": 0.26, "Vzz_axis": "at 34° to its shortest bond (to Ni)", "contact_hyperfine_field_T": null}}}, "ground_state": {"method": "r²SCAN", "program": "dft", "energy_above_hull_meV_per_atom": 67, "magnetic_order": "ferromagnetic"}, "notes_on_the_results": {"notes": ["At Ru the calculation gives a contact hyperfine field of −46.0 T, counted as positive along the crystal's net spin moment.", "By Löwdin's projections, Ru's d orbitals hold 7.31 electrons, and dxy + dx²−y² − (dxz + dyz)/2 − dz² is −0.11, with z along the axis of Vzz. These counts move charge from anions to cations, so they compare only between sites with like neighbours, and to about 0.03 electron. A positive imbalance makes Vzz more positive, but uneven p orbitals, which aren't counted, often outweigh it."]}, "run_times": {"this_property": ["r²SCAN single point with electric field gradients, 2 runs (8 atoms, spin-polarised): 2.4 min (1,944 k-points) and 5.1 min (3,888 k-points) on 16 vCPUs.", "r²SCAN single point (8 atoms, 1,014 k-points, spin-polarised): 2.0 min on 16 vCPUs (AMD EPYC).", "Together these used 2.5 vCPU-hours."]}}